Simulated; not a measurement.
{"series": "A free film of HfO2 with faces that come from the fluorite cube's {110}, 8 layers of cations thick, at +3% biaxial strain, bare", "what_changes": "the phase and its face", "about": "These values are gathered from the members' own records, and the series may have further members that aren't given here. A pair of members is compared in the methods that have both. The methods disagree on it if two put it in opposite orders, each by more than any stated margin, and it's otherwise too close to tell if one is within that margin. Signs are counted likewise. A percentage is null where the mean size is within the margin. Agreement between methods doesn't show that they're right.", "quantities": [{"quantity": "the mean surface energy of its two faces, in J/m²", "methods_and_checks": ["Single points, in VASP unless another code is named, on r²SCAN+rVV10 structures that the learned potential PET-MAD searched, at 0 K with static nuclei. One-shot HSE06 is HSE06's energy and levels on r²SCAN+rVV10's orbitals, without self-consistency. r²SCAN+rVV10's bare surface energies, as means over Wulff shapes, against 17 measured on oxides, nearly all by calorimetry on powders: 28% off on average (our mark is 25%), and 7 are too large in size; the changes between them are 79% off (mark 50%), and 37 of 49 go the right way. This missed our marks. The measurements disagree too: monoclinic ZrO2 has 3.45 J/m² by its heat of solution (Radha et al., 2009), and 1.93 by that of adsorbing water (Drazin and Castro, 2015). r²SCAN+rVV10's shifts of the outer atoms, against 18 from diffraction on TiO2, Al2O3, MgO and ZnO: 64% off on average (our mark is 40%), and 12 are too large in size; 16 of 18 have the right sign. This missed our marks. A search with twice the effort, from another seed, found a lower form, by over 0.02 J/m², in 0 of 40 bare films that keep their phase. The largest gain was 0.00 J/m², or 0% of their mean surface energy. The records give the forms so found, but a film with no such start may have missed as much."], "members": [{"member": "monoclinic (P2₁/c), (-101)", "r²SCAN+rVV10": 1.659, "r²SCAN": 1.462, "PBEsol": 1.327, "LDA": 1.471, "one-shot HSE06": 1.334, "HSE06": 1.33}, {"member": "monoclinic (P2₁/c), (011)", "r²SCAN+rVV10": 1.835, "r²SCAN": 1.613, "PBEsol": 1.504, "LDA": 1.682, "one-shot HSE06": 1.47, "HSE06": 1.465, "PBEsol in Quantum ESPRESSO": 1.485}, {"member": "monoclinic (P2₁/c), (110)", "r²SCAN+rVV10": 1.787, "r²SCAN": 1.565, "PBEsol": 1.438, "LDA": 1.618, "one-shot HSE06": 1.428, "HSE06": 1.423}, {"member": "polar orthorhombic (Pca2₁), (011)", "note": "It has left its phase, as it was cut."}, {"member": "polar orthorhombic (Pca2₁), (101)", "note": "A film that we count as having left this phase is 0.20 J/m² lower in r²SCAN+rVV10. Its faces have over 11 μC/cm² of uncancelled charge. Any faces with which it leaves its phase are passed over, so its faces needn't be those that it has at other thicknesses."}, {"member": "polar orthorhombic (Pca2₁), (110)", "note": "A film that we count as having left this phase is 0.05 J/m² lower in r²SCAN+rVV10.", "r²SCAN+rVV10": 1.897, "r²SCAN": 1.661, "PBEsol": 1.532, "LDA": 1.712, "one-shot HSE06": 1.516, "HSE06": 1.509}, {"member": "tetragonal (P4₂/nmc), (100)", "note": "It has left its phase, as it was cut."}, {"member": "tetragonal (P4₂/nmc), (112)", "note": "A film that we count as having left this phase is 0.27 J/m² lower in r²SCAN+rVV10. Any faces with which it leaves its phase are passed over, so its faces needn't be those that it has at other thicknesses.", "r²SCAN+rVV10": 1.965, "r²SCAN": 1.728, "PBEsol": 1.597, "LDA": 1.775, "one-shot HSE06": 1.582, "HSE06": 1.578}], "agreement": {"margin": 0.02, "all methods": {"on_each_member's_sign": {"agree": 5, "disagree": 0}, "on_each_pair's_order": {"agree": 10, "disagree": 0}}, "r²SCAN against r²SCAN+rVV10": {"on_each_member's_sign": {"agree": 5, "disagree": 0}, "on_each_pair's_order": {"agree": 10, "disagree": 0}, "mean_difference": -0.223, "mean_absolute_difference_as_percent_of_the_mean_size": 12.2, "mean_absolute_difference_in_changes_between_members_as_percent_of_their_mean_size": 13.0}, "PBEsol against r²SCAN+rVV10": {"on_each_member's_sign": {"agree": 5, "disagree": 0}, "on_each_pair's_order": {"agree": 10, "disagree": 0}, "mean_difference": -0.349, "mean_absolute_difference_as_percent_of_the_mean_size": 19.1, "mean_absolute_difference_in_changes_between_members_as_percent_of_their_mean_size": 14.8}, "LDA against r²SCAN+rVV10": {"on_each_member's_sign": {"agree": 5, "disagree": 0}, "on_each_pair's_order": {"agree": 10, "disagree": 0}, "mean_difference": -0.177, "mean_absolute_difference_as_percent_of_the_mean_size": 9.7, "mean_absolute_difference_in_changes_between_members_as_percent_of_their_mean_size": 12.9}, "one-shot HSE06 against r²SCAN+rVV10": {"on_each_member's_sign": {"agree": 5, "disagree": 0}, "on_each_pair's_order": {"agree": 10, "disagree": 0}, "mean_difference": -0.363, "mean_absolute_difference_as_percent_of_the_mean_size": 19.8, "mean_absolute_difference_in_changes_between_members_as_percent_of_their_mean_size": 19.1}, "HSE06 against r²SCAN+rVV10": {"on_each_member's_sign": {"agree": 5, "disagree": 0}, "on_each_pair's_order": {"agree": 10, "disagree": 0}, "mean_difference": -0.368, "mean_absolute_difference_as_percent_of_the_mean_size": 20.1, "mean_absolute_difference_in_changes_between_members_as_percent_of_their_mean_size": 19.5}}}, {"quantity": "the film's energy over the compound's usual crystal, in meV per cation", "methods_and_checks": ["Single points, in VASP unless another code is named, on r²SCAN+rVV10 structures that the learned potential PET-MAD searched, at 0 K with static nuclei. One-shot HSE06 is HSE06's energy and levels on r²SCAN+rVV10's orbitals, without self-consistency. r²SCAN+rVV10's bare surface energies, as means over Wulff shapes, against 17 measured on oxides, nearly all by calorimetry on powders: 28% off on average (our mark is 25%), and 7 are too large in size; the changes between them are 79% off (mark 50%), and 37 of 49 go the right way. This missed our marks. The measurements disagree too: monoclinic ZrO2 has 3.45 J/m² by its heat of solution (Radha et al., 2009), and 1.93 by that of adsorbing water (Drazin and Castro, 2015). r²SCAN+rVV10's shifts of the outer atoms, against 18 from diffraction on TiO2, Al2O3, MgO and ZnO: 64% off on average (our mark is 40%), and 12 are too large in size; 16 of 18 have the right sign. This missed our marks. A search with twice the effort, from another seed, found a lower form, by over 0.02 J/m², in 0 of 40 bare films that keep their phase. The largest gain was 0.00 J/m², or 0% of their mean surface energy. The records give the forms so found, but a film with no such start may have missed as much."], "members": [{"member": "monoclinic (P2₁/c), (-101)", "r²SCAN+rVV10": 551.5, "r²SCAN": 487.6, "PBEsol": 456.1, "LDA": 535.0, "one-shot HSE06": 461.4, "HSE06": 460.8}, {"member": "monoclinic (P2₁/c), (011)", "r²SCAN+rVV10": 628.5, "r²SCAN": 546.7, "PBEsol": 520.1, "LDA": 610.0, "one-shot HSE06": 504.4, "HSE06": 502.8}, {"member": "monoclinic (P2₁/c), (110)", "r²SCAN+rVV10": 628.8, "r²SCAN": 544.9, "PBEsol": 514.0, "LDA": 609.2, "one-shot HSE06": 505.8, "HSE06": 503.9}, {"member": "polar orthorhombic (Pca2₁), (011)", "note": "It has left its phase, as it was cut.", "r²SCAN+rVV10": 664.6, "r²SCAN": 581.6, "PBEsol": 545.9, "LDA": 641.7, "one-shot HSE06": 542.5, "HSE06": 539.3}, {"member": "polar orthorhombic (Pca2₁), (101)", "note": "A film that we count as having left this phase is 0.20 J/m² lower in r²SCAN+rVV10. Its faces have over 11 μC/cm² of uncancelled charge. Any faces with which it leaves its phase are passed over, so its faces needn't be those that it has at other thicknesses.", "r²SCAN+rVV10": 757.7, "r²SCAN": 688.0, "PBEsol": 650.0, "LDA": 727.0, "one-shot HSE06": 649.4, "HSE06": 647.7}, {"member": "polar orthorhombic (Pca2₁), (110)", "note": "A film that we count as having left this phase is 0.05 J/m² lower in r²SCAN+rVV10.", "r²SCAN+rVV10": 698.8, "r²SCAN": 629.4, "PBEsol": 598.5, "LDA": 685.5, "one-shot HSE06": 601.5, "HSE06": 600.2}, {"member": "tetragonal (P4₂/nmc), (100)", "note": "It has left its phase, as it was cut.", "r²SCAN+rVV10": 678.3, "r²SCAN": 598.0, "PBEsol": 559.7, "LDA": 649.9, "one-shot HSE06": 559.3, "HSE06": 556.1}, {"member": "tetragonal (P4₂/nmc), (112)", "note": "A film that we count as having left this phase is 0.27 J/m² lower in r²SCAN+rVV10. Any faces with which it leaves its phase are passed over, so its faces needn't be those that it has at other thicknesses.", "r²SCAN+rVV10": 767.4, "r²SCAN": 704.9, "PBEsol": 659.1, "LDA": 721.6, "one-shot HSE06": 672.1, "HSE06": 670.4}], "agreement": {"margin": 3.0, "all methods": {"on_each_member's_sign": {"agree": 8, "disagree": 0}, "on_each_pair's_order": {"agree": 26, "disagree": 1, "too_close_to_tell": 1}}, "r²SCAN against r²SCAN+rVV10": {"on_each_member's_sign": {"agree": 8, "disagree": 0}, "on_each_pair's_order": {"agree": 27, "disagree": 0, "too_close_to_tell": 1}, "mean_difference": -74.3, "mean_absolute_difference_as_percent_of_the_mean_size": 11.1, "mean_absolute_difference_in_changes_between_members_as_percent_of_their_mean_size": 12.3}, "PBEsol against r²SCAN+rVV10": {"on_each_member's_sign": {"agree": 8, "disagree": 0}, "on_each_pair's_order": {"agree": 27, "disagree": 0, "too_close_to_tell": 1}, "mean_difference": -109.0, "mean_absolute_difference_as_percent_of_the_mean_size": 16.2, "mean_absolute_difference_in_changes_between_members_as_percent_of_their_mean_size": 11.6}, "LDA against r²SCAN+rVV10": {"on_each_member's_sign": {"agree": 8, "disagree": 0}, "on_each_pair's_order": {"agree": 26, "disagree": 1, "too_close_to_tell": 1}, "mean_difference": -24.5, "mean_absolute_difference_as_percent_of_the_mean_size": 3.6, "mean_absolute_difference_in_changes_between_members_as_percent_of_their_mean_size": 13.9}, "one-shot HSE06 against r²SCAN+rVV10": {"on_each_member's_sign": {"agree": 8, "disagree": 0}, "on_each_pair's_order": {"agree": 27, "disagree": 0, "too_close_to_tell": 1}, "mean_difference": -110.0, "mean_absolute_difference_as_percent_of_the_mean_size": 16.4, "mean_absolute_difference_in_changes_between_members_as_percent_of_their_mean_size": 19.4}, "HSE06 against r²SCAN+rVV10": {"on_each_member's_sign": {"agree": 8, "disagree": 0}, "on_each_pair's_order": {"agree": 27, "disagree": 0, "too_close_to_tell": 1}, "mean_difference": -112.0, "mean_absolute_difference_as_percent_of_the_mean_size": 16.6, "mean_absolute_difference_in_changes_between_members_as_percent_of_their_mean_size": 20.1}}}, {"quantity": "the film's gap, in eV", "methods_and_checks": ["Single points, in VASP unless another code is named, on r²SCAN+rVV10 structures that the learned potential PET-MAD searched, at 0 K with static nuclei. One-shot HSE06 is HSE06's energy and levels on r²SCAN+rVV10's orbitals, without self-consistency. The crystals' ionisation energies in HSE06, one-shot or self-consistent, against 9 from photoemission on oxides and GaN: 7% off on average (our mark is 10%), and 3 are too large in size; the changes between them are 71% off (mark 50%), and 24 of 27 go the right way. This missed our marks. A search with twice the effort, from another seed, found a lower form, by over 0.02 J/m², in 0 of 40 bare films that keep their phase. The largest gain was 0.00 J/m², or 0% of their mean surface energy. The records give the forms so found, but a film with no such start may have missed as much. One-shot gaps are wider than self-consistent ones by 10% in TiO2, 32% in CeO2, and within 5% of them in our other compounds that had both."], "members": [{"member": "monoclinic (P2₁/c), (-101)", "r²SCAN+rVV10": 4.71, "one-shot HSE06": 5.83, "HSE06": 5.67}, {"member": "monoclinic (P2₁/c), (011)", "r²SCAN+rVV10": 4.43, "one-shot HSE06": 5.44, "HSE06": 5.3}, {"member": "monoclinic (P2₁/c), (110)", "r²SCAN+rVV10": 4.3, "one-shot HSE06": 5.32, "HSE06": 5.19}, {"member": "polar orthorhombic (Pca2₁), (011)", "note": "It has left its phase, as it was cut.", "r²SCAN+rVV10": 4.51, "one-shot HSE06": 5.58, "HSE06": 5.43}, {"member": "polar orthorhombic (Pca2₁), (101)", "note": "A film that we count as having left this phase is 0.20 J/m² lower in r²SCAN+rVV10. Its faces have over 11 μC/cm² of uncancelled charge. Any faces with which it leaves its phase are passed over, so its faces needn't be those that it has at other thicknesses.", "r²SCAN+rVV10": 3.27, "one-shot HSE06": 4.24, "HSE06": 4.05}, {"member": "polar orthorhombic (Pca2₁), (110)", "note": "A film that we count as having left this phase is 0.05 J/m² lower in r²SCAN+rVV10.", "r²SCAN+rVV10": 4.45, "one-shot HSE06": 5.45, "HSE06": 5.31}, {"member": "tetragonal (P4₂/nmc), (100)", "note": "It has left its phase, as it was cut.", "r²SCAN+rVV10": 4.42, "one-shot HSE06": 5.47, "HSE06": 5.33}, {"member": "tetragonal (P4₂/nmc), (112)", "note": "A film that we count as having left this phase is 0.27 J/m² lower in r²SCAN+rVV10. Any faces with which it leaves its phase are passed over, so its faces needn't be those that it has at other thicknesses.", "r²SCAN+rVV10": 4.22, "one-shot HSE06": 5.25, "HSE06": 5.1}], "agreement": {"margin": 0.05, "all methods": {"on_each_member's_sign": {"agree": 8, "disagree": 0}, "on_each_pair's_order": {"agree": 25, "disagree": 0, "too_close_to_tell": 3}}, "one-shot HSE06 against r²SCAN+rVV10": {"on_each_member's_sign": {"agree": 8, "disagree": 0}, "on_each_pair's_order": {"agree": 25, "disagree": 0, "too_close_to_tell": 3}, "mean_difference": 1.03, "mean_absolute_difference_as_percent_of_the_mean_size": 24.1, "mean_absolute_difference_in_changes_between_members_as_percent_of_their_mean_size": 12.8}, "HSE06 against r²SCAN+rVV10": {"on_each_member's_sign": {"agree": 8, "disagree": 0}, "on_each_pair's_order": {"agree": 25, "disagree": 0, "too_close_to_tell": 3}, "mean_difference": 0.884, "mean_absolute_difference_as_percent_of_the_mean_size": 20.6, "mean_absolute_difference_in_changes_between_members_as_percent_of_their_mean_size": 14.1}}}, {"quantity": "the crystal's ionisation energy through the film's faces, as their mean, in eV", "methods_and_checks": ["Single points, in VASP unless another code is named, on r²SCAN+rVV10 structures that the learned potential PET-MAD searched, at 0 K with static nuclei. One-shot HSE06 is HSE06's energy and levels on r²SCAN+rVV10's orbitals, without self-consistency. The crystals' ionisation energies in HSE06, one-shot or self-consistent, against 9 from photoemission on oxides and GaN: 7% off on average (our mark is 10%), and 3 are too large in size; the changes between them are 71% off (mark 50%), and 24 of 27 go the right way. This missed our marks. A search with twice the effort, from another seed, found a lower form, by over 0.02 J/m², in 0 of 40 bare films that keep their phase. The largest gain was 0.00 J/m², or 0% of their mean surface energy. The records give the forms so found, but a film with no such start may have missed as much. One-shot gaps are wider than self-consistent ones by 10% in TiO2, 32% in CeO2, and within 5% of them in our other compounds that had both."], "members": [{"member": "monoclinic (P2₁/c), (-101)", "r²SCAN+rVV10": 6.57, "one-shot HSE06": 7.3, "HSE06": 7.22}, {"member": "monoclinic (P2₁/c), (011)", "r²SCAN+rVV10": 6.26, "one-shot HSE06": 6.99, "HSE06": 6.92}, {"member": "monoclinic (P2₁/c), (110)", "r²SCAN+rVV10": 6.14, "one-shot HSE06": 6.87, "HSE06": 6.79}, {"member": "polar orthorhombic (Pca2₁), (011)", "note": "It has left its phase, as it was cut."}, {"member": "polar orthorhombic (Pca2₁), (101)", "note": "A film that we count as having left this phase is 0.20 J/m² lower in r²SCAN+rVV10. Its faces have over 11 μC/cm² of uncancelled charge. Any faces with which it leaves its phase are passed over, so its faces needn't be those that it has at other thicknesses."}, {"member": "polar orthorhombic (Pca2₁), (110)", "note": "A film that we count as having left this phase is 0.05 J/m² lower in r²SCAN+rVV10.", "r²SCAN+rVV10": 6.23, "one-shot HSE06": 6.98, "HSE06": 6.91}, {"member": "tetragonal (P4₂/nmc), (100)", "note": "It has left its phase, as it was cut."}, {"member": "tetragonal (P4₂/nmc), (112)", "note": "A film that we count as having left this phase is 0.27 J/m² lower in r²SCAN+rVV10. Any faces with which it leaves its phase are passed over, so its faces needn't be those that it has at other thicknesses.", "r²SCAN+rVV10": 6.29, "one-shot HSE06": 7.01, "HSE06": 6.96}], "agreement": {"margin": 0.05, "all methods": {"on_each_member's_sign": {"agree": 5, "disagree": 0}, "on_each_pair's_order": {"agree": 7, "disagree": 0, "too_close_to_tell": 3}}, "one-shot HSE06 against r²SCAN+rVV10": {"on_each_member's_sign": {"agree": 5, "disagree": 0}, "on_each_pair's_order": {"agree": 7, "disagree": 0, "too_close_to_tell": 3}, "mean_difference": 0.732, "mean_absolute_difference_as_percent_of_the_mean_size": 11.6, "mean_absolute_difference_in_changes_between_members_as_percent_of_their_mean_size": 6.5}, "HSE06 against r²SCAN+rVV10": {"on_each_member's_sign": {"agree": 5, "disagree": 0}, "on_each_pair's_order": {"agree": 7, "disagree": 0, "too_close_to_tell": 3}, "mean_difference": 0.662, "mean_absolute_difference_as_percent_of_the_mean_size": 10.5, "mean_absolute_difference_in_changes_between_members_as_percent_of_their_mean_size": 8.7}}}, {"quantity": "the mean surface stress, in N/m", "methods_and_checks": ["Single points, in VASP unless another code is named, on r²SCAN+rVV10 structures that the learned potential PET-MAD searched, at 0 K with static nuclei. One-shot HSE06 is HSE06's energy and levels on r²SCAN+rVV10's orbitals, without self-consistency. It hasn't been checked against measurements. A search with twice the effort, from another seed, found a lower form, by over 0.02 J/m², in 0 of 40 bare films that keep their phase. The largest gain was 0.00 J/m², or 0% of their mean surface energy. The records give the forms so found, but a film with no such start may have missed as much."], "members": [{"member": "monoclinic (P2₁/c), (-101)", "r²SCAN+rVV10": -1.82}, {"member": "monoclinic (P2₁/c), (011)", "r²SCAN+rVV10": -1.05}, {"member": "monoclinic (P2₁/c), (110)", "r²SCAN+rVV10": -0.01}, {"member": "polar orthorhombic (Pca2₁), (011)", "note": "It has left its phase, as it was cut."}, {"member": "polar orthorhombic (Pca2₁), (101)", "note": "A film that we count as having left this phase is 0.20 J/m² lower in r²SCAN+rVV10. Its faces have over 11 μC/cm² of uncancelled charge. Any faces with which it leaves its phase are passed over, so its faces needn't be those that it has at other thicknesses."}, {"member": "polar orthorhombic (Pca2₁), (110)", "note": "A film that we count as having left this phase is 0.05 J/m² lower in r²SCAN+rVV10.", "r²SCAN+rVV10": -1.09}, {"member": "tetragonal (P4₂/nmc), (100)", "note": "It has left its phase, as it was cut."}, {"member": "tetragonal (P4₂/nmc), (112)", "note": "A film that we count as having left this phase is 0.27 J/m² lower in r²SCAN+rVV10. Any faces with which it leaves its phase are passed over, so its faces needn't be those that it has at other thicknesses.", "r²SCAN+rVV10": -2.14}]}, {"quantity": "the vacuum's level beside the polarisation's negative face, over that beside its positive one, in eV", "methods_and_checks": ["Single points, in VASP unless another code is named, on r²SCAN+rVV10 structures that the learned potential PET-MAD searched, at 0 K with static nuclei. One-shot HSE06 is HSE06's energy and levels on r²SCAN+rVV10's orbitals, without self-consistency. It hasn't been checked against measurements. A search with twice the effort, from another seed, found a lower form, by over 0.02 J/m², in 0 of 40 bare films that keep their phase. The largest gain was 0.00 J/m², or 0% of their mean surface energy. The records give the forms so found, but a film with no such start may have missed as much."], "members": [{"member": "polar orthorhombic (Pca2₁), (011)", "note": "It has left its phase, as it was cut.", "r²SCAN+rVV10": 0.0, "r²SCAN": 0.0, "PBEsol": 0.0, "LDA": 0.0}, {"member": "polar orthorhombic (Pca2₁), (101)", "note": "A film that we count as having left this phase is 0.20 J/m² lower in r²SCAN+rVV10. Its faces have over 11 μC/cm² of uncancelled charge. Any faces with which it leaves its phase are passed over, so its faces needn't be those that it has at other thicknesses.", "r²SCAN+rVV10": 1.45, "r²SCAN": 1.46, "PBEsol": 1.31, "LDA": 1.3}], "agreement": {"margin": 0.05, "all methods": {"on_each_member's_sign": {"agree": 1, "disagree": 0, "too_close_to_tell": 1}, "on_each_pair's_order": {"agree": 1, "disagree": 0}}, "r²SCAN against r²SCAN+rVV10": {"on_each_member's_sign": {"agree": 1, "disagree": 0, "too_close_to_tell": 1}, "on_each_pair's_order": {"agree": 1, "disagree": 0}, "mean_difference": 0.005, "mean_absolute_difference_as_percent_of_the_mean_size": 0.7, "mean_absolute_difference_in_changes_between_members_as_percent_of_their_mean_size": 0.7}, "PBEsol against r²SCAN+rVV10": {"on_each_member's_sign": {"agree": 1, "disagree": 0, "too_close_to_tell": 1}, "on_each_pair's_order": {"agree": 1, "disagree": 0}, "mean_difference": -0.07, "mean_absolute_difference_as_percent_of_the_mean_size": 9.7, "mean_absolute_difference_in_changes_between_members_as_percent_of_their_mean_size": 9.7}, "LDA against r²SCAN+rVV10": {"on_each_member's_sign": {"agree": 1, "disagree": 0, "too_close_to_tell": 1}, "on_each_pair's_order": {"agree": 1, "disagree": 0}, "mean_difference": -0.075, "mean_absolute_difference_as_percent_of_the_mean_size": 10.3, "mean_absolute_difference_in_changes_between_members_as_percent_of_their_mean_size": 10.3}}}, {"quantity": "the polar shift in the film's middle, as a percentage of the crystal's", "methods_and_checks": ["Single points, in VASP unless another code is named, on r²SCAN+rVV10 structures that the learned potential PET-MAD searched, at 0 K with static nuclei. One-shot HSE06 is HSE06's energy and levels on r²SCAN+rVV10's orbitals, without self-consistency. It hasn't been checked against measurements. A search with twice the effort, from another seed, found a lower form, by over 0.02 J/m², in 0 of 40 bare films that keep their phase. The largest gain was 0.00 J/m², or 0% of their mean surface energy. The records give the forms so found, but a film with no such start may have missed as much."], "members": [{"member": "polar orthorhombic (Pca2₁), (011)", "note": "It has left its phase, as it was cut."}, {"member": "polar orthorhombic (Pca2₁), (101)", "note": "A film that we count as having left this phase is 0.20 J/m² lower in r²SCAN+rVV10. Its faces have over 11 μC/cm² of uncancelled charge. Any faces with which it leaves its phase are passed over, so its faces needn't be those that it has at other thicknesses.", "r²SCAN+rVV10": 41.0}, {"member": "polar orthorhombic (Pca2₁), (110)", "note": "A film that we count as having left this phase is 0.05 J/m² lower in r²SCAN+rVV10.", "r²SCAN+rVV10": 100.0}]}]}